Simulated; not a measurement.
{"formula": "ZrGeTe4", "space_group": "Cmc2_1", "property": "relaxed structure and ground state", "method": {"name": "vdW-DF2", "program": "VASP 6.6.1", "in_general": "The crystal is relaxed with density functional theory in VASP, a plane-wave PAW code, using vdW-DF2, a nonlocal van der Waals functional, with spin. DFT starts from a learned potential's guess (PET-MAD or PET-OMat) where that lies near the starting structure, and from the starting structure too where the guess goes far. A few collinear magnetic orders are tried wherever a moment survives, and the relaxation keeps the starting symmetry unless such an order lowers it. All this is at 0 K, for perfectly ordered crystals, without zero-point energy, spin–orbit coupling or a Hubbard U. VASP gives the energies, forces and stresses, and our own optimiser moves the atoms and the cell, with the stress corrected for the finite cutoff.", "caveats": ["Spin–orbit coupling, which is left out, may narrow or close this gap. In our tests on 257 tellurides, pooled over methods from PBE and r²SCAN to hybrids and G₀W₀, it took 0.2 eV off the gap in the median, and up to 0.6."]}, "structure": {"cell": {"a": 4.176, "b": 17.258, "c": 11.609}, "sites": [["Zr", "4a", 0, 0.1532, 0], ["Ge", "4a", 0, 0.2735, 0.193], ["Te", "4a", 0, 0.1213, 0.7288], ["Te", "4a", 0, 0.2271, 0.4261], ["Te", "4a", 0, 0.3988, 0.6831], ["Te", "4a", 0, 0.4764, 0.4694]], "relaxed_in": "vdW-DF2", "starting_structure": "a measured one from the Crystallography Open Database", "before_relaxation": {"space_group": "Cmc2_1", "cell": {"a": 3.979, "b": 15.93, "c": 10.996}, "sites": [["Zr", "4a", 0, 0.1516, 0], ["Ge", "4a", 0, 0.2722, 0.1904], ["Te", "4a", 0, 0.1187, 0.7267], ["Te", "4a", 0, 0.221, 0.4236], ["Te", "4a", 0, 0.4, 0.6875], ["Te", "4a", 0, 0.4846, 0.4709]]}}, "values": {"volume_Å3_per_atom": 34.86, "density_g_per_cm3": 5.35, "formation_energy_eV_per_atom": -0.471, "band_gap_eV": 0.45, "least_direct_gap_eV": 0.49, "magnetic_order": "none"}, "measured": ["Measured at 150 K: a = 3.979 Å, b = 15.930 Å and c = 10.996 Å (Lee et al., Acta Crystallographica E, 2007; COD 2215468). The relaxed volume is 20.0% larger. In the measured cell, the relaxed fractional coordinates put every atom within 0.14 Å of its measured place. One Te atom's nearest Te in the measured crystal lies at 2.74 Å, and in the relaxed one those two lie 2.82 Å apart. Either the calculation or the measurement may be at fault, since published coordinates are often much less sure than the cell."], "notes_on_the_results": {"notes": ["Relaxed ZrGeTe₄: space group Cmc2_1, 12 atoms in the primitive cell, 34.86 Å³ per atom, 5.35 g/cm³", "Neighbours: Zr has 1 Ge at 3.05 Å and 7 Te at 3.06 to 3.20 Å. Ge has 3 Te (2 at 2.80 and 1 at 2.82 Å) and 1 Zr at 3.05 Å [GeTe₃, with angles of 92 and 97°]. Te1 has 2 Ge at 2.80 Å (97° apart) and 1 Zr at 3.20 Å. Te2 has 1 Ge at 2.82 Å and 2 Zr at 3.06 Å. Te3 has 1 Te at 2.82 Å and 2 Zr at 3.11 Å. Te4 has 1 Te at 2.82 Å and 2 Zr at 3.08 Å.", "The strongest bonds, judged by their lengths, form layers, and the shortest contact between those is Te–Te at 3.96 Å.", "DFT ends in this structure both from the starting structure and from a learned potential's guess.", "Formation energy: −0.471 eV per atom, from hcp Zr (space group P6_3/mmc), Ge (space group Fd-3m) and trigonal Te (space group P3_121).", "Magnetism: no moments survive from a start with parallel spins.", "Band gap (vdW-DF2): 0.45 eV, indirect, from the zone-boundary point k = (0, 1, 0) to the zone-boundary point k = (0, 0, 0.5). The least direct gap is 0.49 eV, at the zone-boundary point k = (0, 1, 0). Spin–orbit coupling, which is left out, may narrow or close this gap. In our tests on 257 tellurides, pooled over methods from PBE and r²SCAN to hybrids and G₀W₀, it took 0.2 eV off the gap in the median, and up to 0.6. Here k is in the reciprocal axes of the conventional cell."]}, "run_times": {"this_calculation": ["VASP, vdW-DF2 single point, 4 runs (12 atoms): from 92 s (20 k-points, spin-polarised, light settings) to 3.4 min (80 k-points) on 16 vCPUs (AMD EPYC), summing to 10 min.", "The learned potential PET-OMat, finite-difference Hessian to precondition DFT's relaxation, 4 runs (12 atoms): 9 to 11 s each on 4 vCPUs (AMD EPYC), summing to 40 s.", "VASP, vdW-DF2 relaxation, 4 runs (12 atoms): from 2.9 min (20 k-points, 3 steps) to 18 min (81 k-points, 3 steps) on 16 vCPUs, summing to 36 min.", "VASP, vdW-DF2 single point with band energies (12 atoms, 81 k-points, bands at 147 k-points): 8.6 min on 16 vCPUs (AMD EPYC).", "Together these used 14 vCPU-hours."]}}